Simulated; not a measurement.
{"material": "amorphous Zn₄₆Mg₂₈Hf₂₁In₅ oxide", "nominal_atomic_percent": {"Hf": 9.4, "In": 2.24, "Mg": 12.53, "O": 55.26, "Zn": 20.58}, "how_its_cells_were_made": "The learned potential PET-MAD-S 1.6 cooled 6 melts of about 100 atoms (starting temperature 3500 to 4300 K) at 78 to 95 K/ps, with its pressure corrected to DFT's, to 45% of their starting temperature, and then to 300 K in a few ps. VASP, in r²SCAN+rVV10 without spin, then relaxed each glass's atoms and volume at 0 K. Springs kept the hot anions from pairing. So fast a quench leaves more disorder than a real glass has, and the composition may really crystallise or unmix.", "cell": "Number 5 of 6. One cell's values scatter about the glass's.", "atoms_in_the_cell": {"Hf": 9, "In": 2, "Mg": 12, "O": 53, "Zn": 20}, "structure": {"method": "A learned potential's quench, last relaxed in r²SCAN+rVV10 by our DFT code.", "cubic_cell_side_angstrom": 10.581, "positions_angstrom": {"Hf": [[10.1, 7.14, 7.28], [0.14, 5.36, 3.72], [5.62, 1.13, 5.49], [0.69, 6.6, 0.91], [7.68, 4.2, 7.73], [4.45, 5.97, 2.55], [2.41, 1.16, 7.38], [6.17, 3.98, 0.17], [4.19, 1.3, 0.08]], "In": [[0.51, 4.39, 8.65], [0.52, 0.55, 4.11]], "Mg": [[8.73, 8.49, 1.97], [6.85, 0.87, 2.34], [0.42, 2.79, 6.14], [9.66, 1.65, 9.12], [9.18, 3.65, 0.77], [6.63, 1.45, 8.67], [9.12, 9.22, 9.82], [4.75, 6.24, 8.98], [5.13, 5.35, 5.5], [2.6, 2.83, 4.1], [4.5, 9.66, 8.23], [8.03, 6.35, 5.13]], "O": [[10.26, 0.15, 10.38], [6.97, 5.14, 6.15], [3.89, 10.33, 1.28], [8.44, 0.3, 8.05], [8.79, 4.77, 3.84], [2.78, 0.46, 9.33], [0.01, 3.01, 10.18], [4.25, 1.86, 6.82], [0.3, 7.26, 2.93], [9.53, 7.58, 0.43], [5.19, 7.71, 1.74], [8.57, 2.16, 1.93], [7.92, 5.13, 0.62], [4.05, 4.39, 4.06], [9.14, 5.75, 8.37], [1.2, 2.02, 2.83], [5.08, 2.8, 9.38], [9.56, 3.38, 7.37], [4.17, 1.63, 4.08], [5.86, 10.15, 6.77], [10.08, 6.49, 5.3], [2.93, 9.78, 7.06], [1.29, 4.22, 4.91], [6.04, 4.69, 2.27], [1.76, 8.43, 0.59], [7.5, 8.3, 9.19], [0.25, 9.42, 5.55], [0.42, 1.18, 7.72], [1.14, 6.05, 7.34], [8.43, 8.02, 6.3], [6.81, 2.11, 4.13], [7.78, 2.89, 9.56], [2.91, 2.75, 0.64], [7.66, 9.91, 1.16], [4.58, 5.3, 0.22], [5.57, 0.14, 9.6], [1.5, 5.58, 10.01], [5.9, 10.23, 3.8], [6.85, 2.38, 6.9], [10.02, 9.81, 2.82], [4.13, 5.32, 7.2], [2.05, 3.32, 7.62], [1.8, 1.5, 5.47], [4.57, 8.12, 9.44], [2.36, 9.64, 3.71], [6.47, 5.24, 9.0], [10.52, 4.87, 1.75], [0.01, 8.7, 8.49], [7.9, 7.46, 3.41], [5.08, 6.85, 4.28], [2.49, 5.95, 2.04], [5.67, 2.19, 1.32], [9.62, 1.79, 5.01]], "Zn": [[2.38, 5.01, 6.37], [7.99, 6.54, 9.84], [6.24, 9.09, 10.5], [4.0, 10.54, 3.15], [1.26, 8.93, 2.38], [9.67, 8.32, 4.47], [1.08, 2.39, 1.03], [5.31, 3.06, 3.19], [2.8, 4.61, 0.47], [9.41, 0.55, 1.43], [4.16, 3.51, 7.88], [10.19, 10.12, 7.21], [8.56, 1.58, 6.53], [6.01, 8.37, 3.52], [8.54, 2.85, 3.77], [3.75, 8.47, 0.59], [2.25, 9.2, 5.5], [7.72, 5.71, 2.44], [1.32, 9.81, 9.78], [7.33, 9.13, 7.39]]}}, "density": {"method": "The volume that VASP's r²SCAN+rVV10 gave after the learned potential's quench.", "known_error": "It was 4% from the measured density (root mean square) in 45 oxide glasses and dense films.", "g_per_cm3": 6.0}, "thermal_conductivity": {"method": "Calculated by the harmonic theory of Allen and Feldman, in r²SCAN+rVV10 without spin, by our plane-wave PAW DFT code. That relaxed the cell's atoms again at its volume, to 0.003 eV/Å, and found its force constants by perturbation theory, at 500 eV and Γ. They were interpolated to 4×4×4 wavevectors, with the long-ranged forces of the Born charges. A mode's diffusivity sums its couplings to the others by the heat flux, and we gave that sum's delta function a Gaussian's standard deviation of 1.1 meV, which is four spacings of the lower half of the modes. The modes have Bose–Einstein statistics, and the structure is frozen at every temperature. Anharmonicity, the long free paths of sound waves, any electrons' heat and a film's interfaces are left out.", "known_error": "It usually reads low, and it failed its check on films. For about 55 bulk oxide glasses at room temperature, it gave a median 0.8 of the measured value, and 0.65 to 1.1 for eight in ten. About a quarter of those were measured as diffusivities, which we multiplied by our own heat capacities. For 19 oxide and nitride films the median was 0.8 too, but that range was 0.5 to 1.6, and it predicted the changes between one laboratory's films no better than assuming none. In–Zn and In–Ga–Zn oxides read 0.45 to 0.75, and no oxide of Hf or Zr could be checked. Other temperatures are nearly unchecked, and the cold values can be much lower still, as Si₃N₄'s was at 100 K.", "cautions": ["Some of these results are doubtful; see the notes after them."], "at_300_k_w_per_m_k": 0.789, "along_x_y_and_z_at_300_k_w_per_m_k": [0.792, 0.748, 0.826], "by_temperature_w_per_m_k": {"100 K": 0.418, "150 K": 0.564, "200 K": 0.667, "250 K": 0.739, "300 K": 0.789, "400 K": 0.849, "500 K": 0.882, "600 K": 0.901}, "notes_on_the_results": {"cautions": ["In this cell, the Bragg reflections are near or over our limit for a glass, so there may be some crystalline order.", "In this cell, some interpolated modes away from Γ are imaginary, and are left out."]}}, "dielectric_response": {"method": "Perturbation theory in r²SCAN+rVV10 by our DFT code, on a shifted 2×2×2 mesh, with the ions' part from the harmonic modes at Γ. One soft mode can dominate that part in a cell.", "known_error": "These weren't themselves checked against measurements. In 356 oxide cells both constants were a median 2% above those of a method in VASP, whose static constant erred by about 25% against measured oxides. That one was 1.6 to 1.8 times too high for five of nine films with much La or Zr, and only 0.4 to 0.6 of the four highest measured constants, those of Nb₂O₅, SrTa₂O₆, LaLuO₃ and a bismuth borate.", "electronic_dielectric_constant": 3.78, "static_dielectric_constant": 14.4, "mean_born_charges_e": {"Hf": 4.67, "In": 3.22, "Mg": 2.03, "O": -2.15, "Zn": 2.05}}, "run_times": ["r²SCAN+rVV10 relaxation, perturbation theory with a field and Allen–Feldman sums in our DFT code (96 atoms): 592 s on 16 vCPUs (AMD EPYC)."]}